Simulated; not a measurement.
{"formula": "RhPtSi", "space_group": "F-43m", "property": "relaxed structure and formation energy", "method": {"name": "r²SCAN", "program": "our DFT code", "known_error": "On alloys and other crystals with few anions or none in our tests, it missed measured formation enthalpies by 0.05 eV per atom and volumes by 1.5% on average. Its competing phases and elements may have used one too. Put on one zero, their energies agreed within 0.13 meV per atom in nine of ten, but about one magnetic run in fifty ended in another state."}, "notes": ["A learned potential took the relaxation's first steps, and DFT finished it. No distortion of lower symmetry was looked for, except any that an order of spins or orbitals brings, so the crystal may be unstable against one.", "The values with spin–orbit coupling rest on a further run, with no atom moved. All the others leave it out. In our tests on six compounds, our DFT code and VASP differed by 0.01 eV per atom on average in the coupling's effect on the formation energy.", "The hull is built from a list of measured and predicted phases of these elements, in the same method. Most of those were relaxed by a learned potential and then loosely by DFT, which in a few left the potential's cell as it was.", "In our tests the cohesive energies of 22 transition metals missed by 0.4 eV per atom on average, and a compound carries its elements' errors in proportion.", "The states at the Fermi level are averaged over about 0.1 eV.", "The formation energy is relative to fcc Rh, fcc Pt and diamond Si.", "Our list of phases has no other structure of this formula, so none was compared."], "structure": {"cell": {"a": 5.62}, "sites": [["Rh", "4a", 0, 0, 0], ["Pt", "4b", 0.5, 0.5, 0.5], ["Si", "4c", 0.25, 0.25, 0.25]], "relaxed_in": "r²SCAN", "before_relaxation": {"source": "a calculated one from the Open Quantum Materials Database", "space_group": "F-43m", "cell": {"a": 5.667}, "sites": [["Rh", "4a", 0, 0, 0], ["Pt", "4b", 0.5, 0.5, 0.5], ["Si", "4c", 0.25, 0.25, 0.25]]}}, "values": {"formation_energy_eV_per_atom": -0.866, "energy_above_hull_meV_per_atom": 0, "cohesive_energy_eV_per_atom": 6.13, "band_gap_eV": 0.0, "states_at_fermi_level_per_eV_per_atom": 0.31, "unenhanced_sommerfeld_coefficient_mJ_per_K2_per_mol_of_atoms": 0.73, "density_g_per_cm3": 12.2, "volume_Å3_per_atom": 14.79, "magnetic_order": "none", "formation_energy_with_spin_orbit_eV_per_atom": -0.847, "band_gap_with_spin_orbit_eV": 0.0, "states_at_fermi_level_with_spin_orbit_per_eV_per_atom": 0.32, "dimensions_of_bonding": 3, "is_polar": false, "nearest_neighbours_Å": {"Pt–Si": 2.43, "Rh–Si": 2.43}, "neighbours": {"Rh": "4 Si at 2.43 Å and 6 Pt at 2.81 Å", "Pt": "4 Si at 2.43 Å and 6 Rh at 2.81 Å", "Si": "4 Rh at 2.43 Å and 4 Pt at 2.43 Å"}, "shortest_distances_of_other_pairs_Å": {"Rh–Rh": 3.97, "Pt–Pt": 3.97, "Si–Si": 3.97}, "lowest_mixture_of_other_formulas": [{"formula": "Pt2Si", "space_group": "I4/mmm", "share_of_atoms": 0.5, "formation_energy_eV_per_atom": -0.769, "structure_is_from": "the Materials Project"}, {"formula": "Rh2Si", "space_group": "Pnma", "share_of_atoms": 0.5, "formation_energy_eV_per_atom": -0.748, "structure_is_from": "the Materials Project"}], "energy_above_that_mixture_meV_per_atom": -107}, "notes_on_the_results": {"notes": ["The relaxed crystal is itself among the listed phases, one from OQMD.", "No lower state came from starting with parallel spins."]}, "run_times": {"relaxation_and_ground_state": ["The learned potential PET-MAD, first guess at the structure, which DFT may not use (3 atoms): 18 s on 4 vCPUs (AMD EPYC).", "Our DFT code, r²SCAN single point, 4 runs (3 atoms): from 4 s (6×6×6 k-mesh, spin-polarised) to 8 s (9×9×9 k-mesh, spin-polarised, light settings) on 4 vCPUs (AMD EPYC), summing to 25 s.", "Our DFT code, r²SCAN relaxation, 2 runs (3 atoms, 4 steps): 6 s (1,024 k-points) and 16 s (17×17×17 k-mesh) on 4 vCPUs (AMD EPYC).", "Our DFT code, r²SCAN single point with band energies (3 atoms, 1,024 k-points, bands at 177 k-points): 10 s on 4 vCPUs (AMD EPYC).", "Our DFT code, r²SCAN single point with density of states (3 atoms, 15×15×15 k-mesh): 17 s on 4 vCPUs (AMD EPYC).", "Our DFT code, r²SCAN+SOC single point with density of states (3 atoms, 15×15×15 k-mesh): 9 s on 16 vCPUs (AMD EPYC).", "Together these used 8.5 vCPU-minutes."]}}